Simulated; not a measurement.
{"fragment": "Ni(Me-amd)", "formula": "NiC4H9N2", "abbreviations": {"Me-amd": "N,N'-dimethylacetamidinate, C4H9N2"}, "face": "NiAl(110)", "about": "Part of a network of reactions for the thermal atomic layer deposition of NiAl on itself. The slab was cut from the crystal at rev-vdW-DF2's lattice (a = 2.881 Å), and is 6.2 Å thick, with its lowest 50% of atoms held and Al and Ni outermost. In rev-vdW-DF2 it had the lowest surface energy of 8 endings of 5 low-index faces that aren't polar, each in its smallest cell, at chemical potentials midway between those of the film's equilibria with its two neighbouring solids. In rev-vdW-DF2's tests of this slab with Cl, CO and an adatom, a finer k-mesh than the energies' moved an energy of adsorption by up to 0.02 eV (1.2%), a wider cell (where the site was the same) by 0.01 eV (1.1%), and more held layers by 0.04 eV (2.9%), where the percentages are of those energies' mean size.", "method": "Plane-wave PAW DFT. rev-vdW-DF2 made the structures and vibrations, from starts that learned potentials proposed, and r²SCAN+rVV10, optB88-vdW and RPBE are single points on those structures. optB88-vdW is close kin to rev-vdW-DF2, so their agreement shows little, and RPBE has no dispersion, so it binds large fragments too weakly. A star marks what is adsorbed. Each fragment is alone in its cell on a clean face, where a film that grows is crowded and rough. Energies are electronic, with no zero-point energy unless they say so. The slab is Al32Ni32, with its lowest 32 atoms held, in a cell of 0.94 nm² by 25 Å, with a dipole correction. Its k-mesh is 2×2 shifted for structures and 3×3 for energies, which are extrapolated from a Gaussian smearing of 0.2 eV. Each energy had a search for lower electronic states. rev-vdW-DF2's also tested for a magnet, and the other methods have spin only where it found one. Free molecules and solids were relaxed in rev-vdW-DF2 too, in cells and meshes of their own, and each method has one cutoff for them and the slab. Atoms count as bonded within 1.22 times the sum of their covalent radii plus 0.1 Å, and hollows of different stacking aren't told apart. Wavenumbers are with the slab held still, so by the reduced mass the stretch of a bond to one of its atoms is too low, by up to about half where that atom is much the lighter.", "search": "The learned potential PET-MAD relaxed 112 starts, which were made by docking it at random sites. It then tried 96 changes to the lowest. Another learned potential relaxed 144 more starts. DFT relaxed 5 of the proposed structures.", "known_errors": ["Against 9 binding energies of H, O and small molecules on Ru, Rh and Ir, derived from measurements, the mean absolute error was 0.33 eV (29% of the mean size) in rev-vdW-DF2, 0.49 (43%) in r²SCAN+rVV10, 0.33 (29%) in optB88-vdW and 0.29 (25%) in RPBE. In rev-vdW-DF2, all of them were too strong. RPBE's error is mostly that of NH₃ and two alkanes, which it binds too weakly or not at all. In rev-vdW-DF2, 7 differences between them of over 0.2 eV (0.61 on average) were 25% off, and 100% had the right sign. So rev-vdW-DF2 missed our pass mark (0.2 eV and 25%, with differences under 50% off and 85% right in sign). Trends between faces are barely tested. No measured case had a halogen, a precursor or a large ligand, or was on Mo or a compound.", "In all 26 whole reactions that were checked against tabulated enthalpies (of metal halides, carbonyls and RuO₄), all four methods put the way from the gaseous precursor to the film too far uphill, by a mean 1.6 to 1.9 eV a molecule (47% to 57% of the mean size). Their spread doesn't show this error, and how it's shared among the steps is unknown.", "A random 75 early fragments were searched again, about three times as hard and from another seed. In rev-vdW-DF2 that found a state over 0.1 eV lower (3% of a mean formation energy) in 6 of them, by at most 0.8 eV. The larger ones among them had had about 50 to 65 starts on PET-MAD, where later ones have 112."], "formation_energy_eV": {"reaction": "Ni(solid) + 4 CH4(g) + 2 NH3(g) → Ni(Me-amd)* + 6.5 H2(g)", "rev-vdW-DF2": 3.91, "r²SCAN+rVV10": 4.58, "optB88-vdW": 3.68, "RPBE": 5.55, "range": "1.87 eV, 42% of their mean size (0.90 eV without RPBE)", "signs": "agree"}, "in_rev-vdW-DF2": {"bonded": "Ni to 2 Al and 2 Ni; N to 1 Al", "bonds_to_the_slab_Å": {"Ni1–Ni(s)": [2.26, 2.4], "Ni1–Al(s)": [2.37, 2.58], "N6–Al(s)": [1.96]}, "own_bonds_Å": {"C2–N6": 1.47, "N6–C7": 1.35, "C7–C8": 1.51, "Ni1–N12": 1.86, "C7–N12": 1.33, "N12–C13": 1.47}, "bader_charge_e": -1.01, "bader_charges_e": {"Ni1": -0.35, "C2": 0.31, "N6": -1.33, "C7": 1.03, "C8": 0.01, "N12": -1.11, "C13": 0.32}, "work_function_eV": {"clean": 4.89, "with_it": 3.5}, "d_band_centre_of_the_bonded_atoms_when_clean_eV": -1.53, "largest_move_of_a_slab_atom_Å": 0.5, "poses_and_their_eV_above_it_on_the_structures_mesh": [["Ni to 2 Al and 2 Ni; N to 1 Al", 0.0], ["Ni to 2 Al and 2 Ni; N to 1 Al (×2)", 0.11], ["Ni to 2 Al and 2 Ni; N to 1 Al", 0.13], ["Ni to 2 Al and 2 Ni", 0.57]], "structure_Å": "Ni1 0.00 0.00 1.43; C2 -0.28 4.56 3.01; H3 -0.74 5.18 2.22; H4 0.64 5.08 3.34; H5 -0.99 4.52 3.85; N6 -0.02 3.23 2.45; C7 0.27 2.25 3.33; C8 0.55 2.63 4.77; H9 1.20 1.90 5.26; H10 1.04 3.61 4.83; H11 -0.38 2.68 5.35; N12 0.30 0.96 2.99; C13 0.63 -0.05 4.00; H14 1.68 0.03 4.35; H15 -0.04 -0.02 4.87; H16 0.52 -1.05 3.54; Al(s) 1.63 -1.41 0.02; Al(s) -1.65 0.89 -0.01; Ni(s) -0.90 -1.59 -0.13; Ni(s) 1.02 1.14 -0.24; Al(s) 0.02 3.23 0.49"}, "run_times": ["a search for a fragment's poses with the learned potential PET-MAD (80 atoms): 884 s on 16 vCPUs (AMD EPYC).", "relaxations with a learned potential, and not DFT (80 atoms): 22 s on one shared H100.", "rev-vdW-DF2 relaxation of a slab, 6 runs (64 to 80 atoms): 23 to 342 s each on 16 vCPUs (AMD EPYC).", "rev-vdW-DF2 single point on a slab, with a search for lower electronic states, 3 runs (64 to 80 atoms): 12 to 308 s each on 16 vCPUs (AMD EPYC).", "r²SCAN+rVV10 single point on a slab, with a search for lower electronic states, 2 runs (64 to 80 atoms): 68 to 151 s each on 16 vCPUs (AMD EPYC).", "optB88-vdW single point on a slab, with a search for lower electronic states, 2 runs (64 to 80 atoms): 25 to 44 s each on 16 vCPUs (AMD EPYC).", "RPBE single point on a slab, with a search for lower electronic states, 2 runs (64 to 80 atoms): 17 to 38 s each on 16 vCPUs (AMD EPYC).", "rev-vdW-DF2 force constants of an adsorbate by finite differences in the DFT code, 3 runs (80 atoms): 384 to 516 s each on 16 vCPUs (AMD EPYC)."]}